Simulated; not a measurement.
{"formula": "NaBr·2H2O", "space_group": "P2_1/c", "property": "refractive index and optical absorption", "method": {"name": "r²SCAN+rVV10 by independent particles, moved to HSE06's gap, without excitons, local fields, phonons or spin–orbit coupling", "program": "dft", "known_error": "In our tests on 54 crystals with direct gaps over 1.2 eV, it missed the refractive index measured below the gap by 3% on average, while Abbe numbers were about a quarter too high, and absorption near the edge was often only half the measured."}, "notes": ["Local fields would lower the index and the absorption most for light polarised perpendicular to its layers. In our tests on four layered semiconductors, that index less the one within the layers was 0.2 to 0.6 too high, so a large birefringence may be half the real one, and a small one many times too small or of the wrong sign.", "The remaining notes are on the crystal's structure and ground state.", "The gap in r²SCAN+rVV10 is typically 20 to 30% too narrow, by our tests."], "caution": "Some of these results are doubtful; see the notes after them.", "values": {"refractive_index_at_long_wavelengths": 1.56, "electronic_permittivity": 2.42, "refractive_index_at_589_nm": 1.57, "birefringence_at_long_wavelengths": 0.008, "birefringence_at_589_nm": 0.01, "abbe_number": 44, "onset_of_direct_absorption_at_1_per_μm_eV": 5.78, "onset_above_band_gap_eV": 0.05, "onset_of_direct_absorption_at_10_per_μm_eV": 6.43, "direct_absorption_at_589_nm_per_μm": 0, "efficiency_of_an_ideal_solar_cell_0.5_μm_thick_by_direct_absorption_percent": 0.0}, "measured": ["Measured: refractive index 1.5252 (at 589 nm, greatest principal value).", "Measured: refractive index 1.5192 (at 589 nm, middle principal value).", "Measured: refractive index 1.5128 (at 589 nm, least principal value)."], "structure": {"cell": {"a": 6.553, "b": 10.271, "c": 6.637, "beta": 115.31}, "sites": [["Na", "4e", 0.0099, 0.1674, 0.4533], ["O", "4e", 0.2073, 0.6851, 0.8303], ["O", "4e", 0.2211, 0.0115, 0.7234], ["H", "4e", 0.2183, 0.5969, 0.7807], ["H", "4e", 0.2434, 0.0405, 0.8714], ["H", "4e", 0.3609, 0.7036, 0.9373], ["H", "4e", 0.3707, 0.5135, 0.2392], ["Br", "4e", 0.2948, 0.1195, 0.2182]], "relaxed_in": "r²SCAN+rVV10", "starting_structure": "a calculated one from the Materials Project"}, "ground_state": {"method": "r²SCAN+rVV10", "program": "dft", "energy_above_hull_meV_per_atom": 0, "magnetic_order": "none"}, "notes_on_the_results": {"notes": ["Every transition is moved up by 0.78 eV, which makes the least direct gap 5.74 eV, as in HSE06. That is also its band gap.", "The transition across r²SCAN+rVV10's least direct gap, at Γ, is allowed: its Kane energy 2|p|²/m is 2.11 eV, as a mean over polarisations. Another strong transition lies only 0.05 eV higher, and isn't counted.", "Some polarisation reaches 1 per μm at 5.74 eV, and at 5.98 eV all of them do, a spread of 0.24 eV. The first polarisation lies perpendicular to the ab plane and the last at 4° from a, 88° apart.", "Up to 13 eV, the mean ε₂, smoothed, has peaks of 3.1 at 8.8 eV, 3.2 at 10.3 eV and 3.0 at 11.6 eV.", "Spin–orbit coupling, which is left out, narrows the least direct gap by 0.12 eV, and may move the onsets by as much.", "The onsets share the error of HSE06's gap. In our tests on crystals other than halides to which it gave 4 to 6 eV, HSE06 missed 14 measured band gaps by 0.4 eV on average, nearly always too narrow, and 28 edges of absorption by as much, either way."]}, "run_times": {"this_property": ["HSE06 single point with band energies (32 atoms, 20 k-points, bands at 7 k-points): 27 s on 16 vCPUs (AMD EPYC).", "r²SCAN+rVV10 single point with independent-particle optics, 2 runs (32 atoms, 48 k-points): 18 s (1 k-point for the optics, 58 empty bands) and 5.2 min (90 empty bands) on 16 vCPUs (AMD EPYC).", "Together these used 95 vCPU-minutes."]}}